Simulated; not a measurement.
{"formula": "Fr3InSb2", "space_group": "Ibam", "property": "Mössbauer parameters", "of": {"nucleus": "121Sb"}, "method": {"name": "r²SCAN+rVV10", "program": "dft", "known_error": "In our tests its isomer shifts missed 16 measured ones by 0.5 mm/s on average, and its quadrupole couplings missed 83 measured ones of various elements, three of them Sb's, by 10% in the median."}, "notes": ["The parameters are for atoms at rest. Velocities are for the γ ray of 37.13 keV. The coupling is eQVzz, for the ground level's tabulated quadrupole moment Q of −543 mb (Stone, IAEA, INDC(NDS)-0833, 2021).", "The isomer shift is against InSb, from the density at the nucleus by a straight line that is fitted to the measured shifts of 16 sites. In our tests that line put InSb itself at +0.47 mm/s, and not at zero. How well it ranks similar crystals hasn't been tested.", "Spin–orbit coupling is left out, which can move the gradients at and beside In and Sb. In our tests it moved some heavy elements' by next to nothing, and Bi's in Bi₂Se₃ by over half.", "The remaining notes are on the crystal's structure and ground state.", "Nearly all the compounds of Fr from which the hull is built are copies of like elements' compounds, so a missing competing phase is likelier than usual.", "Without spin–orbit coupling, a narrow gap in r²SCAN+rVV10 of a compound of Sb, Te, Hg or Tl can be too wide as well as too narrow."], "values": {"sites": {"Sb": {"isomer_shift_mm_per_s": 0.23, "quadrupole_coupling_mm_per_s": 11.13, "Vzz_1e21_V_per_m2": -25.4, "asymmetry": 0.25, "Vzz_axis": "at 89° to its shortest bond (to In)"}}}, "structure": {"cell": {"a": 9.04, "b": 16.549, "c": 7.721}, "sites": [["Fr", "4a", 0, 0, 0.25], ["Fr", "8j", 0.2201, 0.3277, 0], ["In", "4b", 0.5, 0, 0.25], ["Sb", "8j", 0.1745, 0.5932, 0]], "relaxed_in": "r²SCAN+rVV10", "starting_structure": "a guess, made by putting other elements into another crystal's structure, with its cell estimated from like compounds, by learned potentials and a fit to DFT's volumes"}, "ground_state": {"method": "r²SCAN+rVV10", "program": "dft", "energy_above_hull_meV_per_atom": 0, "magnetic_order": "none"}, "notes_on_the_results": {"notes": ["By Löwdin's projections, Sb's valence shell holds 1.68 s and 4.21 p electrons, of which the p orbital along the axis of Vzz holds 1.66 electrons, and the two across it 1.27 each on average. These counts move charge from anions to cations, so they compare only between sites with like neighbours, and to about 0.03 electron. In our tests such counts followed large changes of a gradient, but not always those of about 10%. In a few test crystals an s electron was worth about −19 mm/s of shift, and a p electron +1."]}, "run_times": {"this_property": ["r²SCAN+rVV10 single point with electric field gradients (12 atoms, 75 k-points): 1.9 min on 4 vCPUs (Intel Xeon).", "r²SCAN+rVV10 single point (12 atoms, 75 k-points): 2.2 min on 4 vCPUs (Intel Xeon).", "Together these used 16 vCPU-minutes."]}}